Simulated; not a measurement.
{"formula": "Ca2Au5Zn12", "space_group": "R-3m", "property": "Bader charges", "method": {"name": "r²SCAN, with Bader's analysis of the density", "program": "our DFT code", "known_error": "In our tests on over 100 crystals, our DFT code's and VASP's mean charges of an element differed by 0.01 e in the median, and by about 0.3 e at most, in perchlorates, where our DFT code's match a calculation with all the electrons."}, "notes": ["Sites are numbered by element in the order of the structure's list, and are given only where an element's atoms differ by 0.05 e or more.", "A Bader charge is not an oxidation state: in a salt it's usually smaller, and in an alloy it also counts how the atoms share the space.", "Our own script averages the atoms' charges, and gives any maximum of the density on a bond between two like atoms of a non-metal or metalloid to those atoms.", "Electrons between the atoms, as in an electride, count as an atom's unless the density has a maximum there.", "The values leave out spin–orbit coupling."], "values": {"mean_charges_e": {"Ca": 1.41, "Au": -0.7, "Zn": 0.06}, "charges_of_unlike_sites_e": {"Au1": -0.48, "Au2": -0.84, "Zn1": 0.1, "Zn2": 0.02}, "mean_basin_volumes_Å3": {"Ca": 14.2, "Au": 20.9, "Zn": 16.0}}, "structure": {"cell": {"a": 9.251, "c": 13.128}, "sites": [["Ca", "6c", 0, 0, 0.338], ["Au", "6c", 0, 0, 0.1065], ["Au", "9d", 0.5, 0, 0.5], ["Zn", "18f", 0.3006, 0, 0], ["Zn", "18h", 0.1608, 0.8392, 0.4881]], "relaxed_in": "r²SCAN", "starting_structure": "a calculated one from the Alexandria database"}, "ground_state": {"method": "r²SCAN", "program": "our DFT code", "energy_above_hull_meV_per_atom": 85, "magnetic_order": "none"}, "run_times": {"this_property": ["Our DFT code, r²SCAN single point with Bader charges (19 atoms, 7×7×7 k-mesh): 39 s on 16 vCPUs (Intel Xeon)."]}}